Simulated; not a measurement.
{"formula": "Ca2SiS4", "space_group": "Pnma", "property": "point defect", "of": {"defect": "interstitial Si"}, "method": {"name": "DD-RSH-CAM supercell at one k-point, with the atoms held where r²SCAN left them after a search in PBEsol, and corrected for its size", "program": "VASP 6.6.1, with our DFT code for the band gap and the permittivities, and pydefect 0.10.1 for the correction"}, "notes": ["Charges from +4 to −2 were calculated, in a supercell of 56 atoms whose images lie 10.3 Å apart. There, at one mean-value k-point, away from Γ, VASP relaxed 26 defect structures with PBEsol, and then, with r²SCAN, the best at each charge that the defect held. A relaxation stops, often at its first step in the second functional, once it is predicted to gain under 4 meV more in the first or 8 meV in the second, and that gain is counted. One that runs out of steps may have up to 50 meV left. The size correction (after Kumagai and Oba) uses a static permittivity of 7.5 to 8.0 by axis.", "Each charge's spin was chosen at a k-point that splits degenerate levels, and in PBEsol unless another came close there, so a higher one may be the true one. Only its likeliest places were calculated, so a lower one may have been missed. Only the nearest neighbours are listed, so longer bonds may be left out.", "The remaining notes are on the crystal's structure and ground state.", "The gap in r²SCAN is typically 20 to 30% too narrow, by our tests."], "caution": "Some of these results are doubtful; see the notes after them.", "structure": {"cell": {"a": 13.585, "b": 8.19, "c": 6.218}, "sites": [["Ca", "4a", 0, 0, 0], ["Ca", "4c", 0.227, 0.25, 0.4828], ["Si", "4c", 0.4067, 0.25, 0.9055], ["S", "4c", 0.0532, 0.25, 0.7223], ["S", "4c", 0.4074, 0.25, 0.2455], ["S", "8d", 0.167, 0.5438, 0.2688]], "relaxed_in": "r²SCAN", "starting_structure": "a calculated one from the Materials Project"}, "values": {"host_band_gap_eV": 5.28, "stable_charges": [4, 2, 1, 0, -1, -2], "transition_levels": [{"charges": "+4/+2", "above_valence_band_eV": 1.44, "below_conduction_band_eV": 3.84}, {"charges": "+2/+1", "above_valence_band_eV": 2.59, "below_conduction_band_eV": 2.69}, {"charges": "+1/0", "above_valence_band_eV": 2.67, "below_conduction_band_eV": 2.62}, {"charges": "0/-1", "above_valence_band_eV": 3.58, "below_conduction_band_eV": 1.71}, {"charges": "-1/-2", "above_valence_band_eV": 4.3, "below_conduction_band_eV": 0.98}]}, "ground_state": {"method": "r²SCAN", "program": "our DFT code", "energy_above_hull_meV_per_atom": 0, "magnetic_order": "none"}, "notes_on_the_results": {"notes": ["VASP then ran DD-RSH-CAM on seven of the defect's structures and on the perfect cell, with the atoms held. Those are the states that were stable in r²SCAN or might become so, and the hybrid hasn't tested any other charge. The valence-band top is the perfect cell's highest level, moved by r²SCAN's step from its k-point to the true top, and the gap of 5.3 eV is DD-RSH-CAM's by our DFT code. DD-RSH-CAM's share of exact exchange falls from 100% at short range to 24% at long range, which is the inverse of the crystal's electronic permittivity, and is half way between at 0.4 Å.", "As the Fermi level rises through the gap, the defect's charge goes from +4 to +2, then +1, then 0, then −1, then −2. (+4/+2) lies 1.44 eV above the valence-band top and 3.84 eV below the conduction-band bottom. It takes more than one electron at once (negative U), and there the charge +3 lies 0.49 eV higher. (+2/+1) lies 2.59 eV above the valence-band top and 2.69 eV below the conduction-band bottom. (+1/0) lies 2.67 eV above the valence-band top and 2.62 eV below the conduction-band bottom. (0/−1) lies 3.58 eV above the valence-band top and 1.71 eV below the conduction-band bottom. (−1/−2) lies 4.30 eV above the valence-band top and 0.98 eV below the conduction-band bottom.", "Counting from the valence-band top, the study from r²SCAN's energies, in HSE06's gap of 4.3 eV, has (+4/+2) at 0.78 eV; (+2/+1) at 1.98 eV; (+1/0) at 1.98 eV; (0/−1) at 2.85 eV; (−1/−2) at 3.60 eV. That puts (+4/+2) 3.47 eV, (+2/+1) 2.27 eV, (+1/0) 2.27 eV, (0/−1) 1.40 eV and (−1/−2) 0.65 eV below HSE06's conduction-band bottom.", "At a charge of +2, it has 3 S at 2.36 Å and 1 Si at 2.81 Å. At a charge of +1, with one unpaired electron and 58% of the atoms' spin on one Si, it has 3 S at 2.35 to 2.86 Å and 1 Si at 2.73 Å. At a charge of 0, it has 1 S at 2.11 Å and 1 Si at 2.30 Å, and one S atom has moved 1.3 Å away from it. At a charge of +4, it has 4 S at 2.14 to 2.18 Å, and one Ca atom has moved 1.3 Å away from it. At a charge of −1, with one unpaired electron and 57% of the atoms' spin on one Si, it has 1 S at 2.18 Å and 1 Si at 2.25 Å, and one S atom has moved 1.5 Å away from it.", "The charge +1 is stable by only 0.04 eV, which is within this method's error, so it may not be stable at all.", "The remaining notes are on the crystal's structure and ground state.", "Learned potentials relaxed some other structures of this formula and put them higher, and DFT didn't calculate them, so one may still be lower."], "on_the_method": {"known_error": "This sort of defect wasn't checked systematically, but donors' levels deeper than 0.1 eV were 0.4 eV from measured ones on average, and anion vacancies' 0.2 eV."}}, "run_times": {"this_property": ["Our DFT code, r²SCAN DFPT permittivity and Born charges with their ground state (28 atoms, 18 k-points, further k-points of its own for the field's response): 26 s on 16 vCPUs (AMD EPYC).", "Our DFT code, RPA@r²SCAN dielectric matrix at one q-point with its ground state (28 atoms, 2 k-points, 2,886 empty bands, 100 eV screening cutoff): 4.5 min on 16 vCPUs (AMD EPYC).", "Our DFT code, DD-RSH-CAM single point (28 atoms, 8 k-points): 2.4 min on 16 vCPUs (AMD EPYC).", "Our DFT code, DD-RSH-CAM's screened stand-in single point with band energies (28 atoms, 8 k-points, bands at 1 k-point): 2.4 min on 16 vCPUs (AMD EPYC).", "Our DFT code, r²SCAN single point (28 atoms, 18 k-points): 15 s on 4 vCPUs (Intel Xeon 6975P-C).", "Our DFT code, HSE06 single point with band energies (28 atoms, 8 k-points, bands at 1 k-point): 2.2 min on 16 vCPUs (AMD EPYC).", "Our DFT code, r²SCAN single point with band energies (28 atoms, 32 k-points, bands at 4 k-points): 11 s on 16 vCPUs (AMD EPYC).", "Our DFT code, r²SCAN DFPT Γ-point phonons, permittivity and Born charges with their ground state (28 atoms, 18 k-points, further k-points of its own for the field's response): 91 s on 16 vCPUs (AMD EPYC).", "pydefect, finite-size charge corrections, 33 runs: 2 to 3 s each on 4 vCPUs, summing to 70 s.", "Its runs, timed or not, include those on the perfect crystal, and the semilocal search for the defect's structures."]}}